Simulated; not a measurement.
{"formula": "BaFe2Se3", "space_group": "Pmc2_1", "property": "relaxed structure and ground state", "method": {"name": "RPBE", "program": "dft", "in_general": "The crystal is relaxed with density functional theory in a plane-wave PAW code, using RPBE, a GGA functional, with spin. DFT starts from a learned potential's guess (PET-MAD or PET-OMat) where that lies near the starting structure, and from the starting structure too where the guess goes far. A few collinear magnetic orders are tried wherever a moment survives, and the relaxation keeps the starting symmetry unless such an order lowers it. All this is at 0 K, for perfectly ordered crystals, without zero-point energy, spin–orbit coupling, a Hubbard U or long-range dispersion forces."}, "structure": {"cell": {"a": 5.401, "b": 9.344, "c": 12.95}, "sites": [["Ba", "2a", 0, 0.2236, 0], ["Ba", "2b", 0.5, 0.2571, 0.345], ["Fe", "4c", 0.262, 0.1164, 0.67], ["Fe", "4c", 0.2619, 0.4012, 0.7044], ["Se", "2a", 0, 0.0654, 0.2507], ["Se", "2a", 0, 0.2852, 0.5766], ["Se", "2a", 0, 0.4889, 0.336], ["Se", "2b", 0.5, 0.0071, 0.5304], ["Se", "2b", 0.5, 0.2284, 0.8166], ["Se", "2b", 0.5, 0.4165, 0.1112]], "relaxed_in": "RPBE", "starting_structure": "a measured one from the Crystallography Open Database", "before_relaxation": {"space_group": "Pnma", "cell": {"a": 12, "b": 5.471, "c": 9.216}, "sites": [["Ba", "4c", 0.1841, 0.25, 0.0106], ["Fe", "8d", 0.0053, 0.0007, 0.3546], ["Se", "4c", 0.1273, 0.25, 0.5071], ["Se", "4c", 0.3569, 0.25, 0.7305], ["Se", "4c", 0.3981, 0.25, 0.3174]]}}, "values": {"volume_Å3_per_atom": 27.23, "density_g_per_cm3": 4.94, "formation_energy_eV_per_atom": -0.846, "band_gap_eV": 0.56, "least_direct_gap_eV": 0.56, "magnetic_order": "antiferromagnetic", "net_spin_moment_μB_per_formula_unit": 0.0, "largest_atomic_spin_moment_μB": 2.99}, "measured": ["The calculation began from the structure of COD 1504313 (Caron et al., Physical Review B, 2011, doi:10.1103/PhysRevB.84.180409)."], "notes_on_the_results": {"notes": ["Relaxed BaFe₂Se₃: space group Pmc2_1, 24 atoms in the primitive cell, 27.23 Å³ per atom, 4.94 g/cm³", "The crystal began in space group Pnma with 24 atoms in the primitive cell, and lost some of that symmetry.", "Neighbours: Ba1 has 9 Se (8 at 3.42 to 3.60 and 1 at 4.21 Å) and 2 Fe at 4.12 Å [1 more Se at 4.70 Å]. Ba2 has 8 Se (6 at 3.35 to 3.46 and 2 at 4.04 Å) and 2 Fe at 3.89 Å [2 more Se at 4.55 to 4.60 Å]. Fe1 and Fe2 have 4 Se at 2.43 to 2.52 Å and 3 Fe at 2.57 to 2.83 Å [FeSe₄ tetrahedron, angles 99 to 118°]. Se1 has 2 Fe at 2.45 Å (71° apart) and 4 Ba (2 at 3.46, 1 at 3.57 and 1 at 4.21 Å). Se2 has 4 Fe (2 at 2.43 and 2 at 2.44 Å) and 2 Ba at 4.04 Å. Se3, Se4 and Se6 have 2 Fe at 2.44 to 2.45 Å (63 to 71° apart) and 3 Ba at 3.35 to 3.55 Å. Se5 has 4 Fe at 2.52 Å and 2 Ba at 3.60 Å.", "Formation energy: −0.846 eV per atom, from bcc Ba (space group Im-3m), ferromagnetic bcc Fe (space group Im-3m) and trigonal Se (space group P3_121).", "Magnetism: antiferromagnetic, with no net moment. Spins are parallel out to 2.70 Å, and opposed in all of the Fe2–Fe2 pairs at 2.83 Å and in all of the Fe1–Fe1 pairs at 2.83 Å. The spins form (102) layers 2.0 to 2.2 Å apart, two up and two down. The moments within atomic spheres, whose radii are about 0.4 of each atom's shortest bond and so grow with it, are Fe1 ±2.99, Fe2 ±2.98, Se5 ±0.14, Se4 ±0.13, Se6 ±0.14 μB.", "This is the lowest state found from 45 collinear starts. On the structure relaxed from parallel spins, rougher runs with fewer k-points give the states these energies in meV per Fe, by the share of Fe–Fe pairs that are opposed: this order (none at 2.57 Å, half at 2.71 Å and all at 6.70 Å), −117; none at 2.57 Å, half at 2.71 Å and half at 6.70 Å, −115; half at 2.57 Å, half at 2.71 Å and all at 6.70 Å, −59; none at 2.57 Å, all at 2.71 Å and none at 6.70 Å, −57; all at 2.57 Å, none at 2.71 Å and all at 6.70 Å, −33; parallel, 0. With each relaxed and with the full k-points, this state lies 164 meV per Fe below parallel spins. The list leaves out further states, from −56 up. In the list, the states at −57 and 0 are metals.", "Band gap (RPBE): 0.56 eV, direct. That is in the zone of the magnetic cell, which is twice as large as the crystal's primitive cell and folds its bands."]}, "run_times": {"this_calculation": ["RPBE single point, 2 runs (24 atoms): 30 s (60 k-points, light settings) and 32 s (24 k-points, spin-polarised) on 4 vCPUs.", "RPBE single point, 53 runs (spin-polarised): from 12 s to 2.8 min (both of those: 24 atoms, 60 k-points, light settings) on 16 vCPUs, summing to 43 min.", "RPBE relaxation, 11 runs: from 11 s (24 atoms, 72 k-points, 2 steps) to 1.9 min (24 atoms, 72 k-points, spin-polarised, 10 steps) on 16 vCPUs (AMD EPYC), summing to 11 min.", "RPBE single point with band energies, 2 runs (48 atoms, 36 k-points, spin-polarised): 52 s (bands at 4 k-points) and 2.7 min (bands at 42 k-points) on 16 vCPUs (AMD EPYC).", "Together these used 16 vCPU-hours."]}}